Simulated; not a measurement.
{"material": "amorphous Y₀.₆Al₀.₄O₁.₅ on monolayer MoS₂", "family": "amorphous insulators on monolayer channels", "design": {"channel": "MoS2", "host": "Y", "guest": "Al", "share": 0.4, "nitrogen": 0}, "what": "band alignment of amorphous Y₀.₆Al₀.₄O₁.₅ and monolayer MoS₂, as the mean of 16 stacks", "method": "A stack is periodic, with one perfect trigonal prismatic sheet of 12 formula units between the two faces of a film of the insulator. The film was melted and quenched alone by the learned potential PET-MAD, with every mass set to 25 u, and four hydrogens on each face, which extra anions balance (two H₂O in an oxide). Restraints kept it within 21 Å, the anions apart, and each hydrogen on an anion near its face. That potential, with D3's dispersion, laid the sheet on the film and set the stack's height. Then r²SCAN+rVV10 relaxed its atoms for up to about eight steps at Γ, and r²SCAN at one other k-point lined up the sheet and the film's middle by the potentials at their atoms. The insulator's edges are medians over 6 cells of the glass alone, which PET-MAD quenched and r²SCAN relaxed. They are from PBE0 with 1/ε∞ of exact exchange, in one snapshot of PET-MAD's zero-point and 300 K vibrations. The sheet is cut from the 2H crystal, as r²SCAN+rVV10 relaxes that. Its edges are the free sheet's in HSE06, each moved as spin–orbit coupling moves r²SCAN's. The code is our DFT code, but for the crystal, the spin–orbit shifts and the glass's ε∞, which are VASP's. The optical permittivity is from r²SCAN in VASP.", "check_against_measurements": {"summary": "This method failed its check, against 20 barriers for holes by photoemission on MoS₂ and WS₂ of one or more layers. A change of insulator was 1.31 eV off (root mean square), where 0.5 was allowed and predicting no change gives 1.28. The values were 1.0 eV off, and the worst, one each of TiO₂ and ZnO, 2.5 eV. Three changes of channel on silica were 0.95 eV off, against 0.57. Six conduction edges by internal photoemission were from 0.4 eV too low to 1.4 eV too high. These figures are from before hydrogen was tethered to the anions in the melt. The channel's gap, which the barrier for electrons subtracts, is unchecked, as are the density, the permittivity and the bonds.", "properties": {}}, "caveats": ["The barriers rest on the dipoles of the film's faces, which the potential and the assumed amount of hydrogen set, and the standard errors leave that out. The potential feels no long-range field, and nothing keeps a film unpolarised. So a stack's barriers are for the film's middle, between faces whose own can differ by 2 eV. An insulator that is grown on a sheet may meet it quite differently, and its screening of the sheet's gap isn't included.", "A stack has a gap if r²SCAN gives it over 0.3 eV at its one k-point. The others are averaged in, and the mean is unsound if they are the majority.", "By our own rule, a cell is partly crystallised if its cations' strongest Bragg peak is over half a perfect crystal's. Glassy ones have 0.15 to 0.4 of it, and some lie between.", "The hybrid's gaps of these glasses can miss those of real films by about 2 eV either way. Silica's is 9.9 eV against a measured 8.9 (Afanas'ev and Stesmans, 2000).", "The quick quench leaves defects in some films, such as molecules of water, or silicon with under four anions."], "percent_of_stacks_with_a_gap": 100.0, "channel_gap_ev": 2.088, "values": {"electron_barrier_ev": 3.215, "hole_barrier_ev": 0.903, "insulator_gap_ev": 6.206, "density_g_cm3": 4.285, "optical_permittivity": 3.353}, "standard_errors_of_sampling": {"electron_barrier_ev": 0.122, "hole_barrier_ev": 0.128, "insulator_gap_ev": 0.107, "density_g_cm3": 0.037, "optical_permittivity": 0.024}, "standard_deviation_between_stacks_ev": 0.389, "with_the_glass_edges_from": {"r2scan": {"electron_barrier_ev": 2.568, "hole_barrier_ev": -0.324}, "hse06": {"electron_barrier_ev": 2.814, "hole_barrier_ev": 0.437}, "dielectric_dependent_pbe0_at_rest": {"electron_barrier_ev": 3.297, "hole_barrier_ev": 1.148}}, "partly_crystallised_but_counted_with_the_rest": {"stacks": "0 of 16", "cells_of_the_glass": "0 of 6"}, "estimate_for_four_sheets": {"how": "No such stack was calculated. Four free sheets' edges are placed by the potentials at their outermost sheet's atoms, in the monolayer's line-up. They are from a 6×6 k-mesh, which can widen the gap by about 0.1 eV.", "electron_barrier_ev": 3.223, "hole_barrier_ev": 1.443, "channel_gap_ev": 1.541}, "definitions": "The barrier for holes is the channel's valence edge less the insulator's, and that for electrons is the insulator's conduction edge less the channel's. By our own rule, the glass's valence edge passes over one filled level for every 20 anions, which in oxides usually puts it 0.2 to 0.7 eV under the highest, and with nitrogen can put it further. Its conduction edge passes over up to as many empty levels that are spread over fewer than ten atoms.", "run_times": ["r²SCAN and HSE06 on the channel in our DFT code, 2 runs (3 to 12 atoms): 8 to 30 s each on 16 vCPUs (AMD EPYC, Intel Xeon).", "melt, quench and vibrations of the glass with PET-MAD, 6 runs (105 atoms): 1,989 to 2,184 s each on 4 vCPUs (AMD EPYC).", "r²SCAN relaxation of the glass in our DFT code, 6 runs (105 atoms): 94 to 702 s each on 16 vCPUs (AMD EPYC, Intel Xeon).", "levels of the glass in our DFT code, once with HSE06 and twice with dielectric-dependent PBE0, 6 runs (105 atoms): 182 to 399 s each on 16 vCPUs (AMD EPYC, Intel Xeon).", "melt and quench of the film with PET-MAD, 16 runs (132 atoms): 897 to 2,936 s each on 4 vCPUs (AMD EPYC, Intel Xeon).", "relaxation of the sheet on the film with PET-MAD and D3, 16 runs (168 atoms): 402 to 1,343 s each on 4 vCPUs (AMD EPYC).", "r²SCAN+rVV10 relaxation of the stack in our DFT code, 16 runs (168 atoms): 68 to 180 s each on 16 vCPUs (AMD EPYC, Intel Xeon)."]}